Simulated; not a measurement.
{"formula": "MgNi7P2", "space_group": "I4/mmm", "property": "Bader charges", "method": {"name": "r²SCAN, with Bader's analysis of the density", "program": "our DFT code", "known_error": "In our tests on over 100 crystals, our DFT code's and VASP's mean charges of an element differed by 0.01 e in the median, and by about 0.3 e at most, in perchlorates, where our DFT code's match a calculation with all the electrons."}, "notes": ["Sites are numbered by element in the order of the structure's list, and are given only where an element's atoms differ by 0.05 e or more.", "A Bader charge is not an oxidation state: in a salt it's usually smaller, and in an alloy it also counts how the atoms share the space.", "Our own script averages the atoms' charges, and gives any maximum of the density on a bond between two like atoms of a non-metal or metalloid to those atoms.", "Electrons between the atoms, as in an electride, count as an atom's unless the density has a maximum there."], "values": {"mean_charges_e": {"Mg": 1.59, "Ni": -0.13, "P": -0.35}, "charges_of_unlike_sites_e": {"Ni1": -0.5, "Ni2": 0.22, "Ni3": -0.21}, "mean_basin_volumes_Å3": {"Mg": 4.9, "Ni": 12.3, "P": 12.8}}, "structure": {"cell": {"a": 3.624, "c": 17.787}, "sites": [["Mg", "2a", 0, 0, 0], ["Ni", "2b", 0, 0, 0.5], ["Ni", "4d", 0, 0.5, 0.25], ["Ni", "8g", 0, 0.5, 0.1045], ["P", "4e", 0, 0, 0.3274]], "relaxed_in": "r²SCAN", "starting_structure": "a calculated one from the Alexandria database"}, "ground_state": {"method": "r²SCAN", "program": "our DFT code", "energy_above_hull_meV_per_atom": 83, "magnetic_order": "none"}, "run_times": {"this_property": ["Our DFT code, r²SCAN single point with Bader charges (10 atoms, 800 k-points): 52 s on 4 vCPUs (Intel Xeon)."]}}